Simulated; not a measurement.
{"formula": "ScZr2Rh", "space_group": "I4/mmm", "property": "plasma frequency and Fermi velocity", "method": {"name": "r²SCAN", "program": "The DFT code and BoltzTraP2 26.3.1", "known_error": "In our tests on 28 metals, its plasma frequencies missed the measured ones by 13% in the median and were mostly too high, most of all in the magnets Fe and FeSn, at 1.7 and 2.6 times the measured."}, "notes": ["BoltzTraP2 interpolated the bands from 739 irreducible k-points. The sums over the Fermi surface are at 300 K, without spin–orbit coupling. The plasma frequency is Drude's, unscreened. All electrons are taken to have one mean free path λ, which isn't calculated. Correlations that make electrons heavier are left out."], "values": {"plasma_frequency_eV": 3.78, "rms_fermi_velocity_1e5_m_per_s": 3.02, "resistivity_times_mean_free_path_1e-16_ohm_m2": 11.3, "lowest_plasma_frequency_eV": 2.79, "highest_plasma_frequency_eV": 4.19, "resistivity_times_mean_free_path_along_best_axis_1e-16_ohm_m2": 9.32, "resistivity_times_mean_free_path_along_worst_axis_1e-16_ohm_m2": 19.7}, "structure": {"cell": {"a": 4.655, "c": 14.889}, "sites": [["Sc", "4e", 0, 0, 0.146], ["Zr", "4c", 0, 0.5, 0], ["Zr", "4e", 0, 0, 0.3591], ["Rh", "4d", 0, 0.5, 0.25]], "relaxed_in": "r²SCAN", "starting_structure": "a calculated one from the Alexandria database"}, "ground_state": {"method": "r²SCAN", "program": "dft", "energy_above_hull_meV_per_atom": 96, "magnetic_order": "none"}, "notes_on_the_results": {"notes": ["The plasma frequency is 4.19 eV in the ab plane and 2.79 along c, with a root mean square of 3.78. On their own k-mesh, these sums have 1.21 states per eV and atom at the Fermi level.", "The resistivity times λ is 9.32 × 10⁻¹⁶ Ω m² in the ab plane and 19.7 along c, with a harmonic mean of 11.3."]}, "run_times": {"this_property": ["r²SCAN single point with band energies, 2 runs (8 atoms, 288 k-points): 14 s (bands at 60 k-points) and 18 s (bands at 117 k-points) on 4 vCPUs (Intel Xeon).", "r²SCAN single point with band energies, 5 runs (8 atoms, 288 k-points): from 10 s to 18 s (both of those: bands at 320 k-points) on 16 vCPUs, summing to 67 s.", "BoltzTraP2, band interpolation and Boltzmann transport, 4 runs (8 atoms, 8 bands): from 4 s (60 irreducible k-points) to 12 s (739 irreducible k-points) on 4 vCPUs (AMD EPYC), summing to 27 s.", "Together these used 22 vCPU-minutes."]}}